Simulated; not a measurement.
{"material": "I4/m Nb₅Se₄(110) on Fm-3m Cu(110)", "family": "joints between two conductors", "design": {"substrate": "Cu", "film": "Nb5Se4", "fit": 1}, "method": "One abrupt interface between two stoichiometric slabs in vacuum, at 0 K, with the film strained to the substrate. Indices are on the axes of each space group's standard setting. Each crystal was relaxed beforehand in r²SCAN+rVV10 in VASP. The learned potential PET-MAD ranked its faces and endings, and with D3 chose the arrangement, and but for magnetic metals and some other magnets set the film's thinning and inner displacements and each slab's far face, which DFT holds as they are. r²SCAN+rVV10 in our DFT code (PAW, 480 eV, dipole correction) relaxed up to 6 Å on each side of the interface, and the same atoms of each slab alone, for up to three pairs of endings. The values are those of the pair with the highest work of separation less the cost of its two cuts, which is the potential's less what the bare slabs gain in DFT.", "check_against_measurements": {"summary": "The works were compared with published values for 30 pairs. The 6 pairs of solid elements, whose values rest on estimated surface energies, were 0.27 J/m² off (root mean square), but the 24 of a metal on a carbide, nitride or boride, mostly measured as liquid drops and then raised by 28% (the median by which the solid metals' calculated surface energies exceed their liquids' measured surface tensions), were 1.3 J/m² too high on average, and their differences hardly beat predicting none (1.15 against 1.26 J/m²). The work functions of 41 faces, nearly all of elements, were 0.31 eV off, and 0.11 eV too low on average. Works between other compounds, and the distance, are unchecked. About a fifth of the library was added after this comparison: most of its magnets, ordered alloys and semimetals, every crystal of over 24 atoms, and those with Pr, Nd or a noble gas.", "properties": {"work of separation": {"bar": "missed, with an error in a change of 1.18 J/m², against a bar of 0.45 and 1.44 for predicting no change", "least_change_taken_as_resolved": "1.45 J/m²"}, "contact potential": {"bar": "missed, with an error in a change of 0.41 eV, against a bar of 0.30 and 0.82 for predicting no change", "least_change_taken_as_resolved": "0.45 eV"}}}, "warnings": ["Nothing tests how far the two crystals would react in time, or whether this interface could be grown. Other faces, endings or oxygen contents can give very different values."], "substrate": {"formula": "Cu", "space_group": "Fm-3m", "lattice_lengths_A": [3.569, 3.569, 3.569], "face": "(110)", "cells_in_the_ending": 1, "outer_planes_before_relaxing": "Cu, Cu at 1.3 Å, Cu at 2.5 Å", "bare_work_function_eV": 4.51}, "film": {"formula": "Nb5Se4", "space_group": "I4/m", "lattice_lengths_A": [9.904, 9.904, 3.444], "face": "(110)", "cells_in_the_ending": 1, "outer_planes_before_relaxing": "NbSe, Se at 0.8 Å, Nb at 1.9 Å, Nb at 2.4 Å", "on_the_relaxed_bare_face": "each element's outermost atom lies at a depth of 0.0 Å for Se and 0.5 Å for Nb", "note": "The lattice lengths are the unstrained crystal's, and the bare levels the strained film's.", "bare_work_function_eV": 3.71}, "fit": "3 cells of Nb₅Se₄(110) on 8 of Cu(110), with [1-1-3] along [1-1-2], in 72.1 Å² and 134 atoms; the film is strained by +1.9% and −2.3% in the plane and +0.4% along its normal", "values": {"work_of_separation_J_per_m2": 1.73, "shortest_distance_across_A": 2.27, "contact_potential_eV": -0.8}, "standard_errors": {}, "definitions": {"work_of_separation_J_per_m2": "The energy to part the interface into two relaxed slabs, with the film still strained.", "shortest_distance_across_A": "The shortest distance between an atom of the substrate and one of the film.", "contact_potential_eV": "The film's work function less the substrate's, on the bare faces that join."}, "search": ["the learned potential PET-MAD, with D3's dispersion, relaxed 32 placings, and has a work of separation of 2.09 J/m² for this one", "Nb₅Se₄ ends, before relaxing and in one cell of its face, in NbSe, Se at 0.8 Å, Nb at 1.9 Å, Nb at 2.4 Å"], "other_endings": [], "bonding": "shortest distance across 2.27 Å (Se–Cu, the film's atom first); contacts within 1.17 times their covalent radii and 0.7 Å of both atoms' shortest: Se–Cu 11.1 per nm² at 2.27–2.80 Å, Nb–Cu 18.0 per nm² at 2.75–3.16 Å", "structure": {"cell_A": [[5.048, 7.139, 0.0], [-5.048, 7.139, 0.0], [0.0, 0.0, 38.4]], "symbols": "Cu Cu Cu Cu Cu Cu Cu Cu Cu Cu Cu Cu Cu Cu Cu Cu Cu Cu Cu Cu Cu Cu Cu Cu Cu Cu Cu Cu Cu Cu Cu Cu Cu Cu Cu Cu Cu Cu Cu Cu Cu Cu Cu Cu Cu Cu Cu Cu Cu Cu Cu Cu Cu Cu Cu Cu Cu Cu Cu Cu Cu Cu Cu Cu Cu Cu Cu Cu Cu Cu Cu Cu Cu Cu Cu Cu Cu Cu Cu Cu Se Nb Se Nb Nb Nb Se Nb Se Se Nb Se Nb Nb Nb Se Nb Se Se Nb Se Nb Nb Nb Se Nb Se Se Nb Se Nb Nb Nb Se Nb Se Se Nb Se Nb Nb Nb Se Nb Se Se Nb Se Nb Nb Nb Se Nb Se", "substrate_atoms": 80, "positions_from_the_learned_potential_A": [[-1.26, 5.35, 6.87], [-2.52, 3.57, 8.0], [-1.26, 5.35, 9.3], [-2.52, 3.57, 10.54], [-1.26, 5.35, 11.77], [2.52, 10.71, 13.03], [-1.28, 5.35, 14.27], [2.49, 10.72, 15.52], [-1.33, 5.32, 16.85], [2.48, 10.63, 18.0], [-1.26, 8.92, 6.87], [-2.52, 7.14, 8.0], [-1.26, 8.92, 9.3], [-2.52, 7.14, 10.54], [-1.26, 8.92, 11.77], [-2.53, 7.14, 13.02], [-1.26, 8.93, 14.25], [-2.54, 7.15, 15.49], [-1.27, 8.96, 16.73], [-2.54, 7.24, 17.85], [-3.78, 8.92, 6.87], [-5.04, 7.14, 8.0], [-3.78, 8.92, 9.3], [-5.05, 7.14, 10.54], [-3.79, 8.92, 11.77], [0.0, 0.0, 13.03], [1.26, 1.81, 14.27], [0.0, 0.01, 15.5], [1.26, 1.92, 16.76], [-0.0, 0.13, 17.87], [1.27, 5.35, 6.87], [0.0, 3.57, 8.0], [1.27, 5.35, 9.3], [0.0, 3.57, 10.54], [1.26, 5.35, 11.77], [-0.0, 3.57, 13.03], [1.26, 5.34, 14.26], [-0.03, 3.61, 15.53], [1.26, 5.3, 16.82], [-0.04, 3.63, 18.1], [1.27, 8.92, 6.87], [0.0, 7.14, 8.0], [1.27, 8.92, 9.3], [0.0, 7.14, 10.54], [1.26, 8.92, 11.77], [-0.0, 7.13, 13.02], [1.26, 8.91, 14.24], [-0.01, 7.1, 15.47], [1.25, 8.88, 16.72], [-0.03, 7.07, 17.86], [-3.78, 5.35, 6.87], [0.0, 10.71, 8.0], [-3.78, 5.35, 9.3], [0.0, 10.71, 10.54], [1.26, 12.49, 11.77], [0.0, 10.71, 13.02], [1.26, 12.5, 14.29], [0.01, 10.71, 15.52], [1.25, 12.48, 16.88], [0.02, 10.62, 17.99], [-1.26, 12.49, 6.87], [-2.52, 10.71, 8.0], [-1.26, 12.49, 9.3], [-2.52, 10.71, 10.54], [3.79, 5.35, 11.77], [-2.52, 10.71, 13.03], [-1.25, 12.49, 14.28], [2.54, 3.61, 15.53], [-1.21, 12.47, 16.85], [2.56, 3.62, 18.1], [-1.26, 1.78, 6.87], [2.53, 7.14, 8.0], [-1.26, 1.78, 9.3], [2.53, 7.14, 10.54], [3.79, 8.92, 11.77], [2.53, 7.13, 13.01], [3.78, 8.93, 14.25], [2.53, 7.1, 15.47], [-1.28, 1.84, 16.73], [2.53, 7.09, 17.85], [-0.37, 11.61, 31.53], [-0.37, 6.5, 31.09], [1.32, 8.5, 30.96], [1.32, 10.7, 29.62], [1.32, 5.82, 29.09], [-0.37, 8.19, 28.81], [-0.37, 10.57, 27.55], [-3.73, 5.41, 26.92], [1.32, 7.49, 26.8], [1.32, 11.48, 24.55], [1.32, 6.42, 24.43], [-0.38, 8.4, 23.87], [-0.36, 10.77, 22.64], [2.99, 5.94, 22.18], [1.33, 8.37, 21.87], [1.32, 10.67, 20.47], [-0.48, 12.56, 19.9], [-0.36, 7.65, 20.04], [-2.05, 4.48, 31.53], [3.0, 6.5, 31.09], [-0.37, 1.36, 30.96], [-0.37, 3.56, 29.62], [-0.37, 12.96, 29.09], [3.0, 8.19, 28.81], [-2.05, 3.43, 27.55], [-0.37, 5.41, 26.92], [4.68, 7.49, 26.8], [-0.37, 4.34, 24.55], [-0.37, 13.56, 24.43], [3.01, 8.41, 23.88], [-2.05, 3.63, 22.65], [-3.73, 5.9, 22.15], [-0.34, 1.16, 21.85], [-0.34, 3.47, 20.58], [-1.91, 5.44, 19.9], [2.99, 7.63, 20.02], [1.32, 4.48, 31.53], [-3.73, 6.5, 31.09], [-2.05, 8.5, 30.96], [-2.05, 10.7, 29.62], [-2.05, 5.82, 29.09], [-3.73, 8.19, 28.81], [1.32, 3.43, 27.55], [3.0, 5.41, 26.92], [-2.05, 7.49, 26.8], [3.0, 4.34, 24.55], [-2.05, 6.42, 24.43], [-3.73, 8.4, 23.9], [1.32, 3.61, 22.67], [-0.36, 5.94, 22.19], [-2.09, 8.3, 21.85], [-2.09, 10.62, 20.57], [1.29, 5.46, 19.92], [-3.73, 7.5, 19.93]], "relaxed_positions_A": [[-1.26, 5.35, 6.87], [-2.52, 3.57, 8.0], [-1.26, 5.35, 9.3], [-2.52, 3.57, 10.54], [-1.26, 5.35, 11.77], [2.52, 10.72, 13.03], [-1.27, 5.35, 14.29], [2.51, 10.71, 15.53], [-1.32, 5.31, 16.87], [2.49, 10.64, 18.04], [-1.26, 8.92, 6.87], [-2.52, 7.14, 8.0], [-1.26, 8.92, 9.3], [-2.52, 7.14, 10.54], [-1.26, 8.92, 11.77], [-2.52, 7.14, 13.03], [-1.26, 8.93, 14.26], [-2.52, 7.15, 15.5], [-1.26, 8.97, 16.76], [-2.52, 7.22, 17.87], [-3.78, 8.92, 6.87], [-5.04, 7.14, 8.0], [-3.78, 8.92, 9.3], [-5.05, 7.14, 10.54], [-3.79, 8.92, 11.77], [0.0, -0.0, 13.03], [1.26, 1.8, 14.28], [0.0, 0.01, 15.51], [1.27, 1.93, 16.8], [0.01, 0.1, 17.89], [1.27, 5.35, 6.87], [0.0, 3.57, 8.0], [1.27, 5.35, 9.3], [0.0, 3.57, 10.54], [1.26, 5.35, 11.77], [-0.0, 3.57, 13.03], [1.26, 5.34, 14.28], [-0.01, 3.6, 15.54], [1.27, 5.29, 16.84], [-0.03, 3.63, 18.14], [1.27, 8.92, 6.87], [0.0, 7.14, 8.0], [1.27, 8.92, 9.3], [0.0, 7.14, 10.54], [1.26, 8.92, 11.77], [-0.0, 7.13, 13.02], [1.26, 8.92, 14.25], [-0.0, 7.11, 15.48], [1.27, 8.89, 16.74], [-0.01, 7.07, 17.87], [-3.78, 5.35, 6.87], [0.0, 10.71, 8.0], [-3.78, 5.35, 9.3], [0.0, 10.71, 10.54], [1.26, 12.49, 11.77], [0.0, 10.72, 13.03], [1.26, 12.5, 14.3], [0.02, 10.71, 15.53], [1.26, 12.46, 16.87], [0.03, 10.63, 18.03], [-1.26, 12.49, 6.87], [-2.52, 10.71, 8.0], [-1.26, 12.49, 9.3], [-2.52, 10.71, 10.54], [3.79, 5.35, 11.77], [-2.52, 10.71, 13.03], [-1.25, 12.49, 14.29], [2.54, 3.6, 15.54], [-1.2, 12.45, 16.87], [2.57, 3.64, 18.14], [-1.26, 1.78, 6.87], [2.53, 7.14, 8.0], [-1.26, 1.78, 9.3], [2.53, 7.14, 10.54], [3.79, 8.92, 11.77], [2.52, 7.13, 13.02], [3.78, 8.93, 14.26], [2.53, 7.11, 15.48], [-1.26, 1.84, 16.76], [2.54, 7.08, 17.87], [-0.38, 11.64, 31.6], [-0.38, 6.52, 31.16], [1.31, 8.52, 31.03], [1.31, 10.72, 29.68], [1.31, 5.84, 29.16], [-0.38, 8.21, 28.88], [-0.38, 10.59, 27.62], [-3.74, 5.43, 26.99], [1.3, 7.51, 26.86], [1.3, 11.5, 24.62], [1.3, 6.44, 24.49], [-0.4, 8.42, 23.87], [-0.39, 10.8, 22.71], [2.97, 5.97, 22.24], [1.31, 8.35, 21.88], [1.31, 10.7, 20.52], [-0.55, 12.55, 19.91], [-0.36, 7.67, 20.04], [-2.06, 4.5, 31.6], [2.99, 6.52, 31.16], [-0.38, 1.38, 31.03], [-0.38, 3.58, 29.68], [-0.38, 12.98, 29.16], [2.99, 8.21, 28.88], [-2.06, 3.45, 27.62], [-0.38, 5.43, 26.99], [4.67, 7.51, 26.86], [-0.38, 4.36, 24.62], [-0.38, 13.58, 24.49], [3.01, 8.42, 23.87], [-2.05, 3.66, 22.71], [-3.74, 5.91, 22.2], [-0.34, 1.13, 21.83], [-0.34, 3.43, 20.63], [-1.86, 5.42, 19.91], [2.96, 7.64, 20.03], [1.3, 4.5, 31.6], [-3.74, 6.52, 31.16], [-2.06, 8.52, 31.03], [-2.06, 10.72, 29.68], [-2.06, 5.84, 29.16], [-3.74, 8.21, 28.88], [1.31, 3.45, 27.62], [2.99, 5.43, 26.99], [-2.06, 7.51, 26.86], [2.99, 4.36, 24.62], [-2.06, 6.44, 24.49], [-3.75, 8.42, 23.9], [1.3, 3.65, 22.73], [-0.36, 5.98, 22.25], [-2.11, 8.27, 21.84], [-2.1, 10.59, 20.63], [1.28, 5.45, 19.95], [-3.74, 7.42, 19.92]], "largest_force_eV_per_A": 0.046}, "run_times": ["structure search with the learned potential PET-MAD and D3 (134 atoms): 239 s on 16 vCPUs (AMD EPYC).", "r²SCAN+rVV10 relaxation of a slab in our DFT code, 3 runs (54 to 134 atoms): 84 to 330 s each on 16 vCPUs (AMD EPYC).", "r²SCAN+rVV10 single point of a slab in our DFT code, 3 runs (54 to 134 atoms): 96 to 437 s each on 16 vCPUs (AMD EPYC, Intel Xeon)."]}